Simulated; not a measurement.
{"formula": "MgPt7In2P2", "space_group": "I4/mmm", "property": "optical response and colour of a metal", "method": {"name": "r²SCAN", "program": "dft", "known_error": "In our tests on 21 metals, its reflectance near 633 nm missed the measured one by 4 percentage points in the median, but by 19 to 28 in copper, TiN and AuAl₂, and in an earlier test by 38 in VN."}, "notes": ["The spectrum is that of independent particles, without local fields or spin–orbit coupling. The free electrons' damping isn't calculated, but taken as 0.1 eV. The transitions between bands are smeared by 0.1 eV, and their lifetimes, which would smooth peaks and dips, are left out.", "A reflectance is a flat surface's at normal incidence, and the colour is that of its mirror reflection in daylight. They and ε are means over polarisations. The film is free-standing and has that mean ε, and the sunlight is AM1.5G. The sphere is far smaller than the wavelength, and a value for a range is a mean over photon energy.", "The lowest plasmon is taken as the first energy at which ε₁ rises through zero with an ε₂ under 2, or under 5 if that zero is sharp. The strongest peak of energy loss can lie far higher. Over 8 eV ε₁ often grazes zero, so the plasmon can be many eV wide, and another zero could have counted. Its energy hasn't been tested against measurement."], "values": {"unscreened_plasma_energy_of_free_electrons_eV": 3.92, "least_unscreened_plasma_energy_over_polarisations_eV": 3.06, "polarisation_of_plasmon_and_onset": "across c", "lowest_plasmon_eV": 15.45, "interband_onset_eV": null, "reflectance_percent": {"450 nm": 60, "550 nm": 62, "633 nm": 62, "650 nm": 62}, "permittivity_at_633_nm": {"ε1": -5.8, "ε2": 27}, "interband_ε2": {"0.5 eV": 131, "0.75 eV": 62, "1 eV": 42, "1.25 eV": 28, "1.5 eV": 28, "2 eV": 26, "3 eV": 11, "5 eV": 5.0}, "plasmonic_quality_−ε1/ε2_at_633_nm": 0.22, "colour_CIELAB": {"L*": 83, "a*": 1, "b*": 2, "C*": 2}, "sunlight_absorbed_by_an_opaque_piece_percent": 35, "daylight_through_a_10_nm_film_percent": 20, "width_of_hyperbolic_range_eV": 0.0, "absorption_of_a_small_sphere_in_water_um2_per_um3": {"400 to 700 nm": 16, "700 to 1350 nm": 4.5}, "mean_interband_ε2_from_800_to_2500_nm": 52}, "structure": {"cell": {"a": 3.862, "c": 29.451}, "sites": [["Mg", "2a", 0, 0, 0], ["Pt", "2b", 0, 0, 0.5], ["Pt", "4e", 0, 0, 0.3077], ["Pt", "8g", 0, 0.5, 0.0709], ["In", "4e", 0, 0, 0.2121], ["P", "4e", 0, 0, 0.3846]], "relaxed_in": "r²SCAN", "starting_structure": "a calculated one from the Alexandria database"}, "ground_state": {"method": "r²SCAN", "program": "dft", "energy_above_hull_meV_per_atom": 73, "magnetic_order": "none"}, "notes_on_the_results": {"notes": ["The free electrons' plasma energy is 3.92 eV (4.3 across c and 3.1 along c). The plasmon is given for light polarised across c, where the crystal conducts best. That polarisation's ε₁ first rises through zero at 1.41 eV, but with an ε₂ of 29 that is too damped to count as a plasmon. The lowest zero that is sharp, or has little loss, is the plasmon at 15.45 eV.", "For light polarised across c, the ε₂ of the transitions between bands is already over 1 at 0.3 eV, the lowest energy that is looked at, so no onset is given. A clear window, in which it stays under 1 just above the plasmon, is looked for only where the plasmon lies under 5 eV.", "At 633 nm, depending on the polarisation, it reflects 64% across c and 58% along c, a contrast of 6 points.", "The absorption of a small sphere of it in water has no strong, clear peak between 0.5 and 5 eV, but rises to 99 μm² per μm³ by 5 eV. The sphere's plasmon needs ε₁ near −3.5 and a small ε₂.", "From 6.48 eV to 7.01 eV, ε₁ is negative for one polarisation and positive for another, and that is the widest of several such stretches. But to count as hyperbolic it has to be larger in size than ε₂ in both, and no such range is 0.05 eV wide. Within that stretch it comes nearest at 6.82 eV, where ε is −0.13 + 3.5i across c and 0.19 + 5.1i along c."]}, "run_times": {"this_property": ["r²SCAN single point with independent-particle optics (12 atoms, 256 k-points, 128-point k-mesh for the optics, 188 bands, k·p interpolation between the k-points): 92 s on 4 vCPUs (AMD EPYC)."]}}